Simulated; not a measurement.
{"formula": "Ca2NiGe", "space_group": "R3m", "property": "electric field gradients and quadrupole couplings", "method": {"name": "r²SCAN+rVV10", "program": "our DFT code", "known_error": "In our tests on 74 crystals, 83 quadrupole couplings of various elements lay typically 10% from the measured ones, and within 25% four times in five, though small ones can be far off."}, "notes": ["The gradients are for atoms at rest. Vzz is the tensor's principal value of largest size. A coupling is the size of eQVzz/h, for the isotope's tabulated quadrupole moment Q (Stone, IAEA, INDC(NDS)-0833, 2021). A site's number counts its element's sites in the structure's order.", "The gradient at Ni is less sure than the known error says. In our repeats of gradients over 0.3 × 10²¹ V/m² that passed our other checks, our DFT code's and VASP's sizes differed by over a quarter at 17 of 48 sites of Ni and 12 of 44 of Ir, against 4% of all others."], "caution": "Some of these results are doubtful; see the notes after them.", "structure": {"cell": {"a": 4.078, "c": 22.385}, "sites": [["Ca", "3a", 0, 0, 0], ["Ca", "3a", 0, 0, 0.1696], ["Ni", "3a", 0, 0, 0.4177], ["Ge", "3a", 0, 0, 0.7516]], "relaxed_in": "r²SCAN+rVV10", "starting_structure": "a calculated one from the Alexandria database"}, "values": {"sites": {"Ca1": {"Vzz_1e21_V_per_m2": -0.03}, "Ca2": {"Vzz_1e21_V_per_m2": 0.02}, "Ni": {"Vzz_1e21_V_per_m2": 4.23, "asymmetry": 0.0, "isotope": "61Ni", "quadrupole_coupling_size_MHz": 16.6, "highest_NQR_line_MHz": 8.28}, "Ge": {"Vzz_1e21_V_per_m2": 8.62, "asymmetry": 0.0, "isotope": "73Ge", "quadrupole_coupling_size_MHz": 40.9, "highest_NQR_line_MHz": 6.81}}}, "ground_state": {"method": "r²SCAN+rVV10", "program": "our DFT code", "energy_above_hull_meV_per_atom": 92, "magnetic_order": "none"}, "notes_on_the_results": {"notes": ["At Ni and Ge, a coarser mesh of k-points may change the gradient by up to a quarter, or by 0.04 × 10²¹ V/m² where it is small.", "At Ca1 the asymmetry comes out as 0.00, with Vzz along c, and 43Ca's coupling and highest NQR line as 0.025 and 0.005 MHz. Only Vzz is given as a value, and it shows only that the gradient is near zero, since in a metal so small a one may be mostly the k-mesh's noise.", "At Ca2 the asymmetry comes out as 0.00, with Vzz along c, and 43Ca's coupling and highest NQR line as 0.021 and 0.004 MHz. Only Vzz is given as a value, and it shows only that the gradient is near zero, since in a metal so small a one may be mostly the k-mesh's noise."]}, "run_times": {"this_property": ["Our DFT code, r²SCAN+rVV10 single point with electric field gradients, 2 runs (4 atoms): 32 s (4,000 k-points) and 40 s (10,800 k-points) on 16 vCPUs (AMD EPYC)."]}}